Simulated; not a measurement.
{"formula": "Mg3Fe2O7", "space_group": "Cmc2_1", "property": "altermagnetism and spin splitting", "method": {"name": "r²SCAN+U (U = 2.5 eV on Fe)", "program": "dft", "known_error": "Its classing of a given order agreed with a second analysis for all 137 antiferromagnets in our tests, so it is as sure as the calculated order and structure."}, "notes": ["The remaining notes are on the crystal's structure and ground state.", "In our tests on oxides, the gap in r²SCAN with a U missed measured ones by 0.5 eV on average, and was about as often too wide as too narrow.", "r²SCAN+U can choose the wrong magnetic order, or give one to a crystal that really has none."], "values": {"is_altermagnet": false, "largest_spin_moment_within_a_sphere_μB": 3.31, "best_other_order_less_best_altermagnet_meV_per_magnetic_atom": -9.6}, "structure": {"cell": {"a": 17.212, "b": 5.037, "c": 5.397}, "sites": [["Mg", "4a", 0, 0.2392, 0], ["Mg", "8b", 0.1912, 0.2436, 0.1574], ["Fe", "8b", 0.1047, 0.248, 0.579], ["O", "4a", 0, 0.378, 0.6278], ["O", "8b", 0.0783, 0.0613, 0.2384], ["O", "8b", 0.1324, 0.4535, 0.8868], ["O", "8b", 0.2056, 0.129, 0.528]], "relaxed_in": "r²SCAN+U (U = 2.5 eV on Fe)", "starting_structure": "a calculated one from the Alexandria database"}, "ground_state": {"method": "r²SCAN+U", "program": "dft", "energy_above_hull_meV_per_atom": 103, "magnetic_order": "antiferromagnetic"}, "notes_on_the_results": {"notes": ["In the calculated order, spins are parallel out to 3.60 Å, and opposed in all of the Fe–Fe pairs at 3.68 Å and in none at 3.70 Å. The real crystal's pattern can be another.", "It isn't an altermagnet, since a translation takes one spin's atoms to the other's, which makes the two spins' bands the same at every k-point. Of the orders that were searched, the best altermagnet lies 9.6 meV per Fe higher. That compares the best order of each sort on the structure and k-points of the search's rougher runs, and so leaves out what each gains by relaxing."]}}